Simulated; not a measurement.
{"formula": "Ba4Ge3S9Cl2", "space_group": "P6_3", "property": "relaxed structure and ground state", "method": {"name": "B3LYP", "program": "dft", "in_general": "The crystal is relaxed with density functional theory in a plane-wave PAW code, using B3LYP, a hybrid functional that was fitted to molecules, with a fifth of exact exchange, with spin. DFT starts from a learned potential's guess (PET-MAD or PET-OMat) where that lies near the starting structure, and from the starting structure too where the guess goes far. A few collinear magnetic orders are tried wherever a moment survives, and the relaxation keeps the starting symmetry unless such an order lowers it. All this is at 0 K, for perfectly ordered crystals, without zero-point energy, spin–orbit coupling, a Hubbard U or long-range dispersion forces. Here r²SCAN relaxes each crystal first and searches its magnetic orders. B3LYP then relaxes it again on a coarser k-mesh, and its energy is corrected to the usual mesh by the change that r²SCAN shows between the two. In HSE06, where we tested it, that leaves an error of about 2 meV per atom in an insulator, and up to 20 in a metal. Where both functionals give a crystal no moments and a gap of over 0.15 eV, and r²SCAN shows that the coarser mesh displaces its structure, that is corrected in the same way."}, "values": {"volume_Å3_per_atom": 30.68, "density_g_per_cm3": 3.39, "formation_energy_eV_per_atom": -1.58, "band_gap_eV": 3.95, "least_direct_gap_eV": 4.02, "magnetic_order": "none"}, "structure": {"cell": {"a": 10.159, "c": 12.355}, "sites": [["Ba", "2b", "1/3", "2/3", 0], ["Ba", "6c", 0.0849, 0.3308, 0.6778], ["Ge", "6c", 0.1147, 0.4535, 0.3417], ["S", "6c", 0.064, 0.7326, 0.935], ["S", "6c", 0.078, 0.4257, 0.1667], ["S", "6c", 0.1233, 0.6721, 0.3994], ["Cl", "2a", 0, 0, 0.1957], ["Cl", "2b", "1/3", "2/3", 0.737]], "relaxed_in": "B3LYP", "starting_structure": "a measured one from the Crystallography Open Database", "before_relaxation": {"space_group": "P6_3", "cell": {"a": 9.82, "c": 12.054}, "sites": [["Ba", "2b", "1/3", "2/3", 0], ["Ba", "6c", 0.0785, 0.329, 0.6831], ["Ge", "6c", 0.1159, 0.4481, 0.3511], ["S", "6c", 0.0699, 0.7499, 0.9385], ["S", "6c", 0.0866, 0.4256, 0.173], ["S", "6c", 0.1166, 0.6652, 0.4149], ["Cl", "2a", 0, 0, 0.2071], ["Cl", "2b", "1/3", "2/3", 0.7396]]}}, "measured": ["Measured at an unlisted temperature: a = 9.820 Å and c = 12.054 Å (Liu et al., Dalton Transactions, 2017; COD 7041862). The relaxed volume is 9.7% larger. In the measured cell, the relaxed fractional coordinates put every atom within 0.16 Å of its measured place."], "notes_on_the_results": {"notes": ["Relaxed Ba₄Ge₃S₉Cl₂: space group P6_3, 36 atoms in the primitive cell, 30.68 Å³ per atom, 3.39 g/cm³", "Neighbours: Ba1 has 6 S (3 at 3.23 and 3 at 3.26 Å) and 1 Cl at 3.25 Å. Ba2 has 2 Cl at 3.03 and 3.15 Å and 7 S at 3.27 to 4.05 Å [1 more S at 4.76 Å]. Ge has 4 S (1 at 2.18, 1 at 2.19 and 2 at 2.29 Å) [GeS₄ tetrahedron, angles 102 to 114°]. S1 has 1 Ge at 2.18 Å and 3 Ba (1 at 3.23, 1 at 3.27 and 1 at 3.68 Å). S2 has 1 Ge at 2.19 Å and 4 Ba at 3.26 to 3.83 Å. S3 has 2 Ge at 2.29 Å (112° apart) and 2 Ba at 3.45 and 4.05 Å. Cl1 has 3 Ba at 3.03 Å. Cl2 has 4 Ba (3 at 3.15 and 1 at 3.25 Å). The shortest Ge–Ge distance is 3.80 Å.", "Formation energy: −1.580 eV per atom, from bcc Ba (space group Im-3m), Ge (space group Fd-3m), orthorhombic S₈ (space group Fddd) and Cl₂ molecules.", "Magnetism: no moments.", "r²SCAN had relaxed the crystal to 28.63 Å³ per atom.", "Band gap (B3LYP): 3.95 eV, indirect, from M to Γ. The least direct gap is 4.02 eV, at Γ. On this structure r²SCAN's gap is 2.99 eV, and its least direct gap is 3.06 eV."]}, "run_times": {"this_calculation": ["The learned potential PET-MAD, first guess at the structure, which DFT may not use (36 atoms): 14 s on 4 vCPUs (AMD EPYC).", "r²SCAN single point, 3 runs (36 atoms): from 16 s to 19 s (both of those: 48 k-points) on 16 vCPUs (AMD EPYC), summing to 53 s.", "r²SCAN single point (36 atoms, 2×2×2 k-mesh): 13 s on 4 vCPUs (AMD EPYC).", "r²SCAN relaxation (36 atoms, 18 k-points, 7 steps): 22 s on 16 vCPUs (AMD EPYC).", "B3LYP relaxation (36 atoms, 2×2×2 k-mesh, 7 steps): 90 s on 32 vCPUs (Intel Xeon).", "r²SCAN single point with band energies, 2 runs (36 atoms, 18 k-points): 16 s (bands at 10 k-points) and 35 s (bands at 21 k-points) on 16 vCPUs (AMD EPYC).", "B3LYP single point (36 atoms, 2×2×2 k-mesh): 15 s on 32 vCPUs (AMD EPYC).", "Together these used 91 vCPU-minutes."]}}